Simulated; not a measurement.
{"conductor": "Zr (hcp)", "boundary": "(20-25)[1-210] symmetric tilt boundary", "disorientation_deg": 73, "series": ["The resistance of grain boundaries in Zr (hcp): symmetric tilt about [1-210]", "The resistance of the (20-25)[1-210] symmetric tilt boundary in hcp conductors"], "method": "Landauer transmission at zero bias between two semi-infinite perfect crystals, from plane-wave PAW DFT in our DFT code, in r²SCAN, PBEsol and LAK (the meta-GGA of Lebeda, Aschebrock and Kümmel), all on one structure. The junction's potential comes from a slab of 136 atoms, with about 15 Å or more of each crystal, k-points that span 38 Å or more, a Gaussian smearing of 0.1 eV and no search for lower electronic states. Each crystal's potential comes from a bulk run of its own. The plane waves fade out smoothly around 300 eV in r²SCAN, 300 eV in PBEsol and 570 eV in LAK. The conductance per area, G, is averaged over the electrons' energies at 300 K, with the atoms at rest, and is summed over 726 inequivalent k-points in r²SCAN, which the program refined. With G₁ and G₂ the perfect crystals' ballistic conductances, the specific resistance is 1/G − (1/G₁ + 1/G₂)/2, a formula that takes the arriving electrons' directions to be randomised. 1 fΩ m² is 10⁻¹⁵ Ω m². In r²SCAN, PBEsol and LAK we left out the program's second self-consistent run, at 300 K and on refined k-points.", "structure_found_by": "The clean boundary is flat, ordered and at 0 K. 2,692 trials on interatomic potentials, ranked by the learned potential PET-MAD, proposed its forms. r²SCAN relaxed the best in a periodic bicrystal, whose boundaries are about 14 Å apart, and this is the lowest that ended soundly, or the simplest that ties with it. It was then set between two perfect crystals at r²SCAN's lattice, which were held at the offset of that bicrystal's grains, and r²SCAN relaxed the 27 Å between them again, in a slab with about 7 Å or more of each.", "tests": "On 15 ordered grain boundaries in 11 conductors, 25 Å of each crystal in the slab changed the resistance by at most 0.5%. Relaxing a region about 10 Å thicker around each of those boundaries changed its resistance by at most 2%. As a second code, SIESTA with TBtrans repeated 200 of our smaller ordered boundaries in PBEsol, on the same structures and by the same formula. Of those, 95 had a guest, and 183 were drawn at random. It gave no result on 2 more. Our DFT code's whole resistance differed from SIESTA's by a median 1.3%, and by at most 20%.", "lab_check": "This method missed its lab check. As a share of what measured polycrystals show for each boundary crossed, which is itself uncertain by up to twofold, the median resistance of clean coincidence boundaries was about 90% in Al, 20% in Cu and 20% in Ni. Against less certain measurements it was about 50% in Au and 80% in Mo. Aluminium's coherent twin resisted 9 times as much as in its one measurement, in each of two programs. Earlier studies by this method missed too, as real boundaries in bulk metals resisted more than the calculated ones.", "doubts": ["Some of these results are doubtful; see the notes after them."], "results": {"r²SCAN": {"specific_resistance_fOhm_m2": 1.76, "conductance_per_fOhm_m2": 0.2825, "perfect_crystal's_ballistic_conductance_per_fOhm_m2": 0.563, "percent_of_channels_reflected": 49.8, "program's_estimate_of_the_k_sum's_error_in_the_conductance_percent": 0.7}, "PBEsol": {"specific_resistance_fOhm_m2": 1.91, "conductance_per_fOhm_m2": 0.2797, "perfect_crystal's_ballistic_conductance_per_fOhm_m2": 0.602, "percent_of_channels_reflected": 53.5, "program's_estimate_of_the_k_sum's_error_in_the_conductance_percent": 0.7}, "LAK": {"specific_resistance_fOhm_m2": 1.68, "conductance_per_fOhm_m2": 0.2808, "perfect_crystal's_ballistic_conductance_per_fOhm_m2": 0.532, "percent_of_channels_reflected": 47.2, "program's_estimate_of_the_k_sum's_error_in_the_conductance_percent": 0.6}}, "range_across_methods_as_percent_of_their_mean": 13.0, "resistivity_that_one_such_boundary_across_a_line_every_10_nm_would_add_uOhm_cm": {"r²SCAN": 17.6, "PBEsol": 19.1, "LAK": 16.8}, "copper_calculated_likewise": {"boundary": "Σ5 (210)[001] symmetric tilt boundary", "specific_resistance_fOhm_m2": {"r²SCAN": 0.142, "PBEsol": 0.14, "LAK": 0.146}, "this_boundary's_over_that": {"r²SCAN": 12, "PBEsol": 14, "LAK": 12}}, "the_boundary": {"about": "In r²SCAN, for the clean boundary in the periodic bicrystal. A bond joins atoms within 3.9 Å. An atom is disturbed if its neighbours lie, as a root mean square, over a tenth of the shortest bond from their places in either grain. The grains are distorted even in their middles, so the bicrystal's two boundaries interact. ", "lattice_constants_A": [3.245, 3.245, 5.154], "energy_J_m2": 0.54, "excess_volume_A3_per_A2": -0.02, "repeat's_area_A2": 56.6, "the_boundary's_plane_is": "no mirror or glide plane", "disturbed_atoms_per_nm2": 14.1, "net_bonds_missing_per_nm2": 0.0, "shortest_distances_A": {"bicrystal": {"Zr–Zr": 2.9}, "bulk": {"Zr–Zr": 3.19}}}, "its_electrons": {"method": "r²SCAN", "percent_reflected_at_0.15_eV_below_the_Fermi_level_at_it_and_0.15_eV_above": [50, 49, 56]}, "structure": {"repeat_in_the_plane_A": [[3.2451, 0.0, 0.0], [1.6225, 17.4271, 0.0]], "lower_crystal": {"fills_the_heights_below_A": 0.822, "vectors_A": [[-3.2451, 0.0, 0.0], [1.6225, -17.4271, 0.0], [0.0, -7.5805, 0.8311]], "atoms_A": [["Zr", 2.54, 8.707, 8.649], ["Zr", 4.163, 10.986, 7.125]]}, "atoms_between_A": [["Zr", 2.539, 7.218, 1.163], ["Zr", 2.538, 11.774, 1.307], ["Zr", 4.16, 17.071, 2.009], ["Zr", 2.541, 4.172, 2.154], ["Zr", 0.915, 9.482, 2.818], ["Zr", 4.16, 14.054, 2.955], ["Zr", 0.918, 1.908, 3.677], ["Zr", 0.915, 6.433, 3.799], ["Zr", 2.537, 11.766, 4.458], ["Zr", 2.534, 16.319, 4.638], ["Zr", 2.541, 4.142, 5.364], ["Zr", 2.536, 8.711, 5.433], ["Zr", 4.153, 14.055, 6.133], ["Zr", 2.534, 1.117, 6.333], ["Zr", 4.166, 11.03, 7.061], ["Zr", 0.912, 6.402, 6.982], ["Zr", 2.529, 16.326, 7.869], ["Zr", 0.921, 3.286, 8.004], ["Zr", 2.566, 8.708, 8.555], ["Zr", 2.517, 13.373, 8.755], ["Zr", 2.531, 5.521, 9.558], ["Zr", 2.551, 1.063, 9.665], ["Zr", 4.112, 11.055, 10.131], ["Zr", 4.098, 15.655, 10.614], ["Zr", 1.013, 7.775, 11.033], ["Zr", 0.939, 3.288, 11.24], ["Zr", 2.443, 13.381, 11.868], ["Zr", 2.511, 10.082, 12.51], ["Zr", 0.833, 0.321, 12.516], ["Zr", 2.885, 5.57, 12.724], ["Zr", 4.056, 12.209, 14.111], ["Zr", 0.811, 7.941, 14.111], ["Zr", 2.434, 2.686, 14.111], ["Zr", 4.056, 15.4, 14.111], ["Zr", 1.982, 5.57, 15.498], ["Zr", 0.789, 0.321, 15.706], ["Zr", 2.357, 10.082, 15.712], ["Zr", 2.425, 13.381, 16.354], ["Zr", 0.684, 3.288, 16.982], ["Zr", 3.854, 7.775, 17.189], ["Zr", 4.015, 15.655, 17.608], ["Zr", 4.001, 11.055, 18.091], ["Zr", 2.317, 1.063, 18.557], ["Zr", 2.337, 5.521, 18.664], ["Zr", 2.351, 13.373, 19.467], ["Zr", 2.301, 8.708, 19.668], ["Zr", 0.702, 3.286, 20.218], ["Zr", 2.339, 16.326, 20.353], ["Zr", 0.711, 6.402, 21.24], ["Zr", 3.947, 11.03, 21.161], ["Zr", 2.334, 1.117, 21.89], ["Zr", 3.96, 14.055, 22.089], ["Zr", 2.331, 8.711, 22.789], ["Zr", 2.326, 4.142, 22.858], ["Zr", 2.333, 16.319, 23.584], ["Zr", 2.331, 11.766, 23.764], ["Zr", 0.707, 6.433, 24.424], ["Zr", 0.705, 1.908, 24.545], ["Zr", 3.953, 14.054, 25.268], ["Zr", 3.952, 9.482, 25.404], ["Zr", 2.326, 4.172, 26.068], ["Zr", 3.952, 17.071, 26.213], ["Zr", 2.33, 11.774, 26.915], ["Zr", 2.329, 7.218, 27.059]], "upper_crystal": {"fills_the_heights_above_A": 27.4, "vectors_A": [[3.2451, 0.0, 0.0], [-1.6225, 17.4271, 0.0], [0.0, 7.5805, 0.8311]], "atoms_A": [["Zr", 2.328, 8.72, 22.76], ["Zr", 0.705, 6.441, 21.236]]}}, "notes_on_the_results": {"doubts": ["The bicrystal in which it was searched was distorted even in its grains' middles, so thicker grains may have another form."]}, "run_times": ["r²SCAN relaxation between two leads, in our DFT code (96 atoms): 14 s on one H100.", "r²SCAN transmission in our DFT code (136 atoms): 168 s on one H100.", "PBEsol transmission in our DFT code (136 atoms): 182 s on one H100.", "LAK transmission in our DFT code (136 atoms): 282 s on one H100."]}